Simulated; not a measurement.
{"formula": "BaSrAmSbO6", "space_group": "P-1", "property": "band gap", "method": {"name": "HSE06, without phonons or spin–orbit coupling", "program": "our DFT code", "known_error": "We have no test on such magnets, and in our tests on four magnetic dioxides of actinides HSE06 missed the measured gap by 0.3 eV on average."}, "notes": ["The least direct gap is taken within one spin.", "With americium this gap may depend on the code: in our one test, of its diiodide, VASP's was 0.4 eV narrower than our DFT code's.", "HSE06 with spin–orbit coupling isn't set up here for magnets.", "Spin–orbit coupling, which is left out, splits a partly filled f shell, and may change this gap markedly.", "Coordinates of k are in the reciprocal axes of the conventional cell.", "The remaining notes are on the crystal's structure and ground state.", "Nearly all the compounds of Am from which the hull is built are copies of like elements' compounds, so a missing competing phase is likelier than usual.", "A partly filled 5f shell has several states in r²SCAN, and a calculation can end in one that is up to 0.1 eV per atom above the lowest, with another gap and another ranking of the magnetic orders. In our tests against measurement, r²SCAN bound trivalent americium too weakly, by about 0.8 eV for each Am atom, and tetravalent by 0.4. So it can make americium divalent where it really isn't.", "The ground state's moments on americium are the spins alone, without the orbital moments that spin–orbit coupling brings. In trivalent americium, the usual kind, the orbital moment cancels the spin, so americium may really have no moment.", "r²SCAN puts the filled 5f levels of americium too high and the empty ones too low, so the real gap may be much wider than r²SCAN's, as it was by 1.5 to 2 eV in our tests of three dioxides.", "The ground state's two gaps alone don't show whether spin–orbit coupling has inverted the bands.", "r²SCAN can choose the wrong magnetic order, or give one to a crystal that really has none."], "structure": {"cell": {"a": 6.017, "b": 5.99, "c": 8.449, "alpha": 90.36, "beta": 90.61, "gamma": 90.09}, "sites": [["Ba", "2i", 0.0041, 0.5163, 0.7489], ["Sr", "2i", 0.4924, 0.0269, 0.7526], ["Am", "1a", 0, 0, 0], ["Am", "1h", 0.5, 0.5, 0.5], ["Sb", "1b", 0, 0, 0.5], ["Sb", "1e", 0.5, 0.5, 0], ["O", "2i", 0.0801, -0.0001, 0.2696], ["O", "2i", 0.2137, 0.2507, 0.5377], ["O", "2i", 0.2419, 0.2931, 0.9749], ["O", "2i", 0.2502, 0.789, 0.5436], ["O", "2i", 0.305, 0.765, 0.9553], ["O", "2i", 0.4412, 0.5372, 0.2308]], "relaxed_in": "r²SCAN", "starting_structure": "a guess, made by putting other elements into another crystal's structure, with its cell estimated from like compounds, by learned potentials and a fit to DFT's volumes"}, "values": {"band_gap_eV": 2.88, "gap_type": "indirect", "valence_top_at": "zone-boundary point k = (0.5, 0, −0.5)", "conduction_bottom_at": "zone-boundary point k = (0, 0.5, 0)", "least_direct_gap_eV": 3.02, "least_direct_gap_at": "zone-boundary point k = (0, 0.5, 0)", "band_gap_with_spin_orbit_eV": null}, "ground_state": {"method": "r²SCAN", "program": "our DFT code", "energy_above_hull_meV_per_atom": 13, "band_gap_eV": 0.45, "band_gap_with_spin_orbit_eV": 0.29, "magnetic_order": "ferromagnetic"}, "notes_on_the_results": {"notes": ["Both edges belong to the majority spin."]}, "run_times": {"this_property": ["Our DFT code, HSE06 single point with band energies, 2 runs (20 atoms, 24 k-points, bands at 8 k-points, spin-polarised): 20 min each on 16 vCPUs (Intel Xeon).", "Our DFT code, PBEsol+U single point, 2 runs (20 atoms, 8 k-points, spin-polarised): 25 to 62 s each on 4 vCPUs (Intel Xeon).", "Our DFT code, PBEsol+U search for the lowest filling of the orbitals (20 atoms, 8 k-points, spin-polarised, light settings): 2.3 min on 4 vCPUs (Intel Xeon).", "Together these used 11 vCPU-hours."]}}